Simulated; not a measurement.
{"formula": "MgCoBO4", "space_group": "Pnma", "property": "point defect", "of": {"defect": "Al on Mg's site"}, "method": {"name": "DD-RSH-CAM supercell at one k-point, with the atoms held where r²SCAN left them after a search in PBEsol, and corrected for its size", "program": "VASP 6.6.1, with our DFT code for the band gap and the permittivities, and pydefect 0.10.1 for the correction", "known_error": "Seventeen donors' levels were 0.19 eV from measured ones on average, but the six deeper than 0.1 eV were 0.4 off and the worst 1.7."}, "notes": ["Charges from +1 to −1 were calculated, in a supercell of 112 atoms whose images lie 10.3 Å apart. There, at one mean-value k-point, away from Γ, VASP relaxed ten defect structures with PBEsol, and then, with r²SCAN, the best at each charge that the defect held. A relaxation stops, often at its first step in the second functional, once it is predicted to gain under 4 meV more in the first or 8 meV in the second, and that gain is counted. One that runs out of steps may have up to 50 meV left. The size correction (after Kumagai and Oba) uses a static permittivity of 6.6 to 9.0 by axis.", "The host's Co may turn high-spin beside a defect, which wasn't sought, so lower states may have been missed.", "The remaining notes are on the crystal's structure and ground state.", "The gap in r²SCAN is typically 20 to 30% too narrow, by our tests."], "caution": "Some of these results are doubtful; see the notes after them.", "structure": {"cell": {"a": 9.837, "b": 5.682, "c": 4.319}, "sites": [["Mg", "4c", 0.2264, 0.25, 0.4898], ["Co", "4a", 0, 0, 0], ["B", "4c", 0.414, 0.25, 0.9151], ["O", "4c", 0.0532, 0.25, 0.7426], ["O", "4c", 0.4173, 0.25, 0.2526], ["O", "8d", 0.1501, 0.5398, 0.2782]], "relaxed_in": "r²SCAN", "starting_structure": "a guess, made by putting other elements into another crystal's structure, and relaxing or resizing it with learned potentials"}, "values": {"stable_charges": null, "transition_levels": null}, "ground_state": {"method": "r²SCAN", "program": "our DFT code", "energy_above_hull_meV_per_atom": 0, "magnetic_order": "none"}, "notes_on_the_results": {"notes": ["VASP then ran DD-RSH-CAM on two of the defect's structures and on the perfect cell, with the atoms held. Those are the states that were stable in r²SCAN or might become so, and the hybrid hasn't tested any other charge. The valence-band top is the perfect cell's highest level, moved by r²SCAN's step from its k-point to the true top, and the gap of 7.2 eV is DD-RSH-CAM's by our DFT code. DD-RSH-CAM's share of exact exchange falls from 100% at short range to 23% at long range, which is the inverse of the crystal's electronic permittivity, and is half way between at 0.3 Å. Where a band edge is made of d levels whose shell isn't full, DD-RSH-CAM's gap can be far too wide: by 1 to 3 eV in the monoxides from MnO to NiO (Liu et al., 2020, J. Phys.: Condens. Matter 32, 015502). In our tests it is 0.7 eV too wide in TiO₂, whose shell is empty, and in LiCoO₂, whose cobalt has no moment, it is 6.5 eV where HSE06 gives 4.2.", "Its levels in DD-RSH-CAM aren't settled, since not every run finished soundly.", "Counting from the valence-band top, the study from r²SCAN's energies, in HSE06's gap of 4.4 eV, has (+1/0) at 3.26 eV. That puts (+1/0) 1.14 eV below HSE06's conduction-band bottom.", "These further numbers aren't settled. DD-RSH-CAM has only a state at a charge of +1, and so no level."]}, "run_times": {"this_property": ["Our DFT code, r²SCAN DFPT permittivity and Born charges with their ground state (28 atoms, 60 k-points, further k-points of its own for the field's response): 30 s on 16 vCPUs (Intel Xeon).", "Our DFT code, RPA@r²SCAN dielectric matrix at one q-point with its ground state (28 atoms, 4 k-points, 1,007 empty bands, 150 eV screening cutoff): 44 s on 16 vCPUs (Intel Xeon).", "Our DFT code, DD-RSH-CAM single point (28 atoms, 48 k-points): 2.1 min on 16 vCPUs (Intel Xeon).", "Our DFT code, DD-RSH-CAM's screened stand-in single point with band energies (28 atoms, 48 k-points, bands at 2 k-points): 2.0 min on 16 vCPUs (Intel Xeon).", "Our DFT code, r²SCAN single point (28 atoms, 40 k-points): 10 s on 4 vCPUs (Intel Xeon).", "Our DFT code, HSE06 single point with band energies (28 atoms, 48 k-points, bands at 2 k-points): 2.0 min on 16 vCPUs (Intel Xeon).", "Our DFT code, r²SCAN single point with band energies (28 atoms, 105 k-points, bands at 4 k-points): 15 s on 4 vCPUs (Intel Xeon).", "Our DFT code, r²SCAN DFPT Γ-point phonons, permittivity and Born charges with their ground state (28 atoms, 60 k-points, further k-points of its own for the field's response): 1.7 min on 16 vCPUs (Intel Xeon).", "pydefect, finite-size charge corrections, 10 runs: 2 to 3 s each on 4 vCPUs (AMD EPYC), summing to 22 s.", "Its runs, timed or not, include those on the perfect crystal, and the semilocal search for the defect's structures."]}}